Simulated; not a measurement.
{"formula": "BiCuZrS4", "space_group": "Imma", "property": "spin–orbit splittings at the band edges", "method": {"name": "r²SCAN with spin–orbit coupling", "program": "dft", "known_error": "In our tests on 11 semiconductors with no atom heavier than tellurium, r²SCAN's split-off energies were typically 5% under the measured ones (in Carrier and Wei, arXiv:cond-mat/0403409), while its gaps are usually too narrow, and its spin splittings have had only one test against measurement (Sakano et al., arXiv:1205.3005)."}, "notes": ["The bands, and so the gap, were made self-consistent with spin–orbit coupling, with no atom moved.", "The crystal has an inversion, which with time reversal keeps every level twofold, so no band's spins are split.", "Coordinates of k are in the reciprocal axes of the conventional cell.", "The remaining notes are on the crystal's structure and ground state.", "r²SCAN puts Cu's and Ag's filled d levels too high, so such a compound's gap is typically 0.6 to 1.1 eV too narrow, and can close."], "structure": {"cell": {"a": 7.525, "b": 7.606, "c": 10.916}, "sites": [["Bi", "4a", 0, 0, 0], ["Cu", "4e", 0, 0.25, 0.6227], ["Zr", "4c", 0.25, 0.25, 0.25], ["S", "8h", 0, 0.0115, 0.2551], ["S", "8i", 0.2327, 0.25, 0.4845]], "relaxed_in": "r²SCAN", "starting_structure": "a calculated one from the Alexandria database"}, "values": {"r²SCAN_gap_without_the_coupling_eV": 0.43, "r²SCAN_gap_with_the_coupling_eV": 0.38, "valence_top_at": "zone-boundary point k = (0, 0, 1)", "conduction_bottom_at": "Γ", "valence_spin_splitting_meV": 0, "valence_spin_splitting_coefficient_α_eV_Å": 0, "conduction_spin_splitting_meV": 0, "conduction_spin_splitting_coefficient_α_eV_Å": 0}, "ground_state": {"method": "r²SCAN", "program": "dft", "energy_above_hull_meV_per_atom": 17, "magnetic_order": "none"}, "notes_on_the_results": {"notes": ["Without the coupling, neither edge is a threefold level that lies clear of the other bands, so no split-off energy is given."]}, "run_times": {"this_property": ["r²SCAN+SOC single point with band energies (14 atoms, 48 k-points, with a search for the band edges over many further k-points): 21 s on 16 vCPUs (AMD EPYC)."]}}